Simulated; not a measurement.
{"formula": "Ca2RuGaN", "space_group": "P4/mmm", "property": "Mössbauer parameters", "of": {"nucleus": "99Ru"}, "method": {"name": "r²SCAN", "program": "dft", "known_error": "In our tests its isomer shifts missed 11 measured ones by 0.06 mm/s on average, of a range of 1.9."}, "notes": ["The parameters are for atoms at rest. Velocities are for the γ ray of 89.4 keV. The coupling is eQVzz, for the excited level's tabulated quadrupole moment Q of +231 mb (Stone, IAEA, INDC(NDS)-0833, 2021).", "The isomer shift is against Ru metal, from the density at the nucleus by a straight line that is fitted to the measured shifts of 11 sites. Four of those are complex ions, which we calculated in salts of our own choice. We haven't compared this nucleus's calculated couplings with measured ones."], "structure": {"cell": {"a": 4.951, "c": 3.799}, "sites": [["Ca", "2e", 0, 0.5, 0.5], ["Ru", "1a", 0, 0, 0], ["Ga", "1c", 0.5, 0.5, 0], ["N", "1b", 0, 0, 0.5]], "relaxed_in": "r²SCAN", "starting_structure": "a calculated one from the Alexandria database"}, "values": {"sites": {"Ru": {"isomer_shift_mm_per_s": -0.1, "quadrupole_coupling_mm_per_s": -1.28, "Vzz_1e21_V_per_m2": -16.5, "asymmetry": 0, "Vzz_axis": "along c (towards a neighbouring N)"}}}, "ground_state": {"method": "r²SCAN", "program": "dft", "energy_above_hull_meV_per_atom": 105, "magnetic_order": "none"}, "notes_on_the_results": {"notes": ["By Löwdin's projections, Ru's d orbitals hold 7.12 electrons, and dxy + dx²−y² − (dxz + dyz)/2 − dz² is +0.92, with z along the axis of Vzz. These counts move charge from anions to cations, so they compare only between sites with like neighbours, and to about 0.03 electron. A positive imbalance makes Vzz more positive, but uneven p orbitals, which aren't counted, often outweigh it."]}, "run_times": {"this_property": ["r²SCAN single point with electric field gradients, 2 runs (5 atoms): 14 s (1,944 k-points) and 27 s (4,312 k-points) on 4 vCPUs (AMD EPYC).", "r²SCAN single point (5 atoms, 882 k-points): 11 s on 4 vCPUs (AMD EPYC).", "Together these used 3.5 vCPU-minutes."]}}